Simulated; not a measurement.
{"formula": "Li4PbCu3F12", "space_group": "Im-3", "property": "relaxed structure and formation energy", "method": {"name": "r²SCAN", "program": "our DFT code", "known_error": "On oxides and halides in our tests, it missed measured formation enthalpies by 0.07 eV per atom and volumes by 1% on average. Its competing phases and elements may have used any of our builds. Put on one zero, their energies agreed within 0.13 meV per atom in nine of ten, but about one magnetic run in fifty ended in another state."}, "notes": ["A learned potential took the relaxation's first steps, and DFT finished it. No distortion of lower symmetry was looked for, except any that an order of spins or orbitals brings, so the crystal may be unstable against one.", "The values with spin–orbit coupling rest on a further run, with no atom moved and the spins started along c. All the others leave it out. In our tests on six compounds, our DFT code and VASP differed by 0.01 eV per atom on average in the coupling's effect on the formation energy.", "The hull is built from a list of measured and predicted phases of these elements, in the same method. Most of those were relaxed by a learned potential and then loosely by DFT, which in a few left the potential's cell as it was.", "In our tests the cohesive energies of 22 transition metals missed by 0.4 eV per atom on average, and a compound carries its elements' errors in proportion.", "Without spin–orbit coupling, which lowers free atoms of Tl, Pb, Bi and Po, the cohesive energy is too high.", "The formation energy is relative to bcc Li, fcc Pb, fcc Cu and F₂ molecules.", "Our list of phases has no other structure of this formula, so none was compared.", "r²SCAN can choose the wrong magnetic order, or give one to a crystal that really has none."], "caution": "Some of these results are doubtful; see the notes after them.", "structure": {"cell": {"a": 7.45}, "sites": [["Li", "8c", 0.25, 0.25, 0.25], ["Pb", "2a", 0, 0, 0], ["Cu", "6b", 0, 0.5, 0.5], ["F", "24g", 0, 0.1741, 0.3135]], "relaxed_in": "r²SCAN", "before_relaxation": {"source": "a calculated one from the Alexandria database", "space_group": "Im-3", "cell": {"a": 7.597}, "sites": [["Li", "8c", 0.25, 0.25, 0.25], ["Pb", "2a", 0, 0, 0], ["Cu", "6b", 0, 0.5, 0.5], ["F", "24g", 0, 0.1716, 0.3133]]}}, "values": {"formation_energy_eV_per_atom": -2.495, "energy_above_hull_meV_per_atom": 0, "cohesive_energy_eV_per_atom": 4.06, "band_gap_eV": 2.18, "gap_is_direct": false, "least_direct_gap_eV": 2.21, "density_g_per_cm3": 5.25, "volume_Å3_per_atom": 10.34, "magnetic_order": "ferromagnetic", "kind_of_order_is_decided_in_this_method": false, "net_moment_μB_per_formula_unit": 3.0, "formation_energy_with_spin_orbit_eV_per_atom": -2.475, "band_gap_with_spin_orbit_eV": 2.15, "dimensions_of_bonding": 3, "is_polar": false, "nearest_neighbours_Å": {"Cu–F": 1.9, "Li–F": 2.0, "Pb–F": 2.67}, "neighbours": {"Li": "6 F at 2.00 Å [LiF₆ octahedron]", "Pb": "12 F at 2.67 Å [PbF₁₂ icosahedron]", "Cu": "4 F at 1.90 Å [CuF₄ square, angles 86 to 94°]", "F": "1 Cu at 1.90 Å, 2 Li at 2.00 Å and 1 Pb at 2.67 Å"}, "shortest_distances_of_other_pairs_Å": {"Li–Pb": 3.23, "Li–Cu": 3.23, "Li–Li": 3.73, "Pb–Cu": 3.73, "Cu–Cu": 3.73}, "lowest_mixture_of_other_formulas": [{"formula": "LiF", "space_group": "Fm-3m", "share_of_atoms": 0.4, "formation_energy_eV_per_atom": -3.171, "structure_is_from": "the Materials Project"}, {"formula": "CuF2", "space_group": "P2_1/c", "share_of_atoms": 0.375, "formation_energy_eV_per_atom": -1.833, "structure_is_from": "the Materials Project"}, {"formula": "Pb2CuF6", "space_group": "P2_1/c", "share_of_atoms": 0.225, "formation_energy_eV_per_atom": -2.333, "structure_is_from": "our own calculations"}], "energy_above_that_mixture_meV_per_atom": -14}, "notes_on_the_results": {"notes": ["The lowest orders that were compared lie within 1 meV per magnetic atom of each other, so in this method the crystal would order only below about 10 K, if at all, unless other pairs of spins couple more strongly.", "Through its 6 F, Li shares faces with 2 Pb, and corners with 6 Li (Li–F–Li 137°) and 6 Cu. Through its 12 F, Pb shares faces with 8 Li, and edges with 6 Cu. Through its 4 F, Cu shares edges with 2 Pb, and corners with 8 Li.", "The magnetic order is undecided, since the lowest states are too close to rank with confidence.", "The band gap is indirect, from H to P. Both edges of the gap belong to the minority spin. The least direct gap within one spin lies at H.", "Without a U, the gap in r²SCAN of a compound with moments on an open d shell can be several times too narrow."]}, "run_times": {"relaxation_and_ground_state": ["The learned potential PET-MAD, first guess at the structure, which DFT may not use (20 atoms): 15 s on 4 vCPUs (AMD EPYC).", "Our DFT code, r²SCAN single point, 7 runs: from 8 s (20 atoms, 4×4×4 k-mesh, spin-polarised) to 42 s (40 atoms, 16 k-points, spin-polarised, light settings) on 4 vCPUs (Intel Xeon), summing to 2.1 min.", "Our DFT code, r²SCAN relaxation, 4 runs (spin-polarised): from 10 s (20 atoms, 4×4×4 k-mesh, 7 steps) to 18 s (20 atoms, 6×6×6 k-mesh, 2 steps) on 16 vCPUs (Intel Xeon), summing to 56 s.", "Our DFT code, r²SCAN single point with band energies, 2 runs (20 atoms, 6×6×6 k-mesh, spin-polarised): 6 s (bands at 25 k-points) and 11 s (bands at 5 k-points) on 16 vCPUs.", "Our DFT code, r²SCAN single point with band energies (20 atoms, 3×3×3 k-mesh, bands at 12 k-points, spin-polarised): 25 s on 4 vCPUs (Intel Xeon).", "Our DFT code, r²SCAN+SOC single point with band energies (20 atoms, 3×3×3 k-mesh, bands at 12 k-points): 12 s on 16 vCPUs (Intel Xeon).", "Together these used 34 vCPU-minutes."]}}